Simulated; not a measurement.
{"material": "amorphous Zr₈₂Y₁₈ oxide", "family": "amorphous high-κ oxides", "design": {"base": "Zr", "second": "Y", "second_percent": 18, "third": null, "third_percent": 0, "fourth": null, "fourth_percent": 0, "nitrogen": 0}, "nominal_atomic_percent": {"O": 65.64, "Y": 6.19, "Zr": 28.18}, "method": "One cell of this glass, which learned potentials quenched from the melt and DFT then relaxed. One cell's values scatter about the glass's. Springs kept the hot anions from pairing. So fast a quench leaves more disorder than a real glass has, and the composition may really crystallise or unmix. VASP then calculated the cells in r²SCAN+rVV10 at one k-point, without spin. A cell counts as relaxed if no force is over 0.15 eV/Å. A learned potential proposes how the ions follow a strain or a field, and directions in which it slides are pinned. That can leave one cell's modulus a fifth too high. The moduli are Voigt's averages, an upper bound. Neighbours are counted within 1.32 times the cation's usual distance to its three nearest anions, and their means are over the cations. The mean bond length averages each kind of bond's median. The formation energy is from the elements' crystals and molecules, whose runs had their own cutoff and k-meshes, with no correction. The electrons' responses are plain r²SCAN's. The spectrum is of independent electrons on a finer mesh, with the empty bands raised by HSE06's shift. Tauc's line is fitted where α is 30,000 to 200,000 per cm, and no gap is given where it ends well below the cells' lowest transitions. The index is at 633 nm, from ε∞ in a finite field, with that spectrum's dispersion.", "check_against_measurements": {"summary": "Against measurements on dense films and bulk glasses of oxides and oxynitrides, this method's mean error, and its root-mean-square error in a change, were: density 1% low and 5% (45 cases); Young's modulus 18% low and 21% (29 cases); index 1% high and 3% (34 cases); dielectric constant κ 3% low and 37% (76 cases); Tauc gap 13% low and 23% (31 cases, and 1 with no value). Over amorphous materials of all sorts, they were 1% high and 2% for 50 bond lengths, and 1% high and 13% for 53 coordination numbers. No formation energy or thermal conductivity was compared.", "properties": {"density": {"bar": "met", "least_change_taken_as_resolved": "12%"}, "Young's modulus": {"bar": "missed, with an error in a change of 21% (23% among films), against a bar of 11% and 64% for predicting no change", "least_change_taken_as_resolved": "26%"}, "refractive index": {"bar": "missed, with an error in a change of 4.1% among films, against a bar of 3.5% and 19% for predicting no change", "least_change_taken_as_resolved": "7%"}, "dielectric constant κ": {"bar": "missed, with an error in a change of 37% (45% among films), against a bar of 15% and 90% for predicting no change", "least_change_taken_as_resolved": "57%"}, "Tauc gap": {"bar": "missed, with an error in a change of 23%, against a bar of 9% and 39% for predicting no change", "least_change_taken_as_resolved": "26%"}, "mean bond length": {"bar": "missed, with an error in a change of 2.7% among films, against a bar of 2% and 22% for predicting no change", "least_change_taken_as_resolved": "4%"}, "mean coordination number": {"bar": "missed, with an error in a change of 13% (15% among films), against a bar of 10% and 69% for predicting no change", "least_change_taken_as_resolved": "17%"}}}, "known_limit": "In the comparison with measurements, five of nine films with much La or Zr had a calculated κ of 1.6 to 1.8 times the measured one, though two of LaLuO₃ had a third too little. So a rise in κ that comes from adding either may not be real.", "atoms_in_the_cell": {"O": 65, "Y": 6, "Zr": 28}, "density_g_per_cm3": 5.314, "youngs_modulus_gpa": 112.293, "mean_coordination": 6.412, "mean_bond_length_angstrom": 2.154, "formation_energy_ev_per_atom": -3.711, "static_dielectric_constant": 21.568, "refractive_index": 2.128, "tauc_gap_ev": 5.255, "bulk_modulus_gpa": 114.731, "shear_modulus_gpa": 41.998, "electronic_dielectric_constant": 4.379, "hse06_gap_between_levels_at_gamma_ev": 4.878, "failures": [], "structure_from_the_learned_potential": {"cubic_cell_side_angstrom": 10.856, "positions_angstrom": {"O": [[5.479, 2.956, 9.046], [1.232, 0.457, 6.948], [7.56, 5.671, 5.008], [3.727, 0.294, 8.014], [6.629, 8.903, 7.284], [5.75, 9.984, 2.56], [4.134, 5.383, 8.616], [4.229, 2.75, 3.333], [3.133, 9.837, 10.28], [9.482, 3.291, 1.405], [6.57, 8.464, 10.184], [0.727, 10.143, 4.109], [9.926, 5.742, 10.174], [3.728, 0.66, 1.544], [2.337, 5.424, 5.92], [7.815, 3.948, 9.953], [0.606, 2.317, 3.181], [9.382, 5.981, 3.199], [1.526, 5.507, 8.453], [8.88, 9.747, 10.537], [2.587, 2.94, 8.099], [8.455, 8.092, 5.412], [1.435, 8.029, 7.916], [9.5, 8.891, 2.361], [4.836, 5.966, 6.148], [9.413, 0.299, 4.912], [4.619, 3.385, 6.002], [7.287, 3.019, 7.24], [3.881, 7.925, 1.394], [1.873, 2.898, 5.597], [8.958, 7.888, 8.566], [9.412, 1.718, 10.006], [5.253, 8.461, 5.214], [1.063, 0.236, 1.296], [5.854, 5.798, 10.739], [10.828, 4.687, 4.937], [2.879, 9.138, 6.215], [10.766, 3.273, 8.523], [1.168, 3.36, 0.119], [1.32, 8.11, 2.217], [8.23, 6.883, 1.047], [8.702, 0.496, 1.753], [0.467, 5.574, 1.662], [2.93, 5.852, 0.07], [2.406, 4.556, 2.964], [6.823, 4.093, 1.897], [6.868, 5.997, 7.741], [8.747, 3.199, 3.802], [2.812, 0.902, 4.659], [6.7, 1.473, 3.727], [3.857, 3.09, 0.176], [3.377, 9.622, 3.354], [3.101, 6.993, 3.871], [4.075, 8.26, 8.227], [10.306, 2.337, 6.223], [0.317, 8.024, 10.562], [6.872, 7.746, 2.996], [6.515, 1.882, 0.41], [5.232, 5.783, 3.358], [10.161, 5.771, 7.163], [5.093, 0.551, 5.719], [0.506, 10.777, 9.352], [8.6, 0.573, 7.832], [0.121, 7.766, 4.934], [6.341, 0.259, 9.143]], "Y": [[4.519, 7.418, 10.217], [2.47, 2.481, 1.944], [8.092, 1.941, 5.476], [7.759, 6.307, 9.787], [4.532, 0.917, 10.225], [7.48, 9.234, 1.402]], "Zr": [[4.835, 9.721, 6.797], [10.232, 7.239, 1.282], [7.343, 5.814, 2.874], [9.585, 6.272, 5.317], [7.423, 2.032, 9.036], [2.535, 9.757, 1.405], [3.857, 4.69, 4.441], [2.088, 9.887, 8.377], [5.649, 4.378, 7.465], [10.78, 7.045, 8.806], [6.63, 7.181, 6.073], [10.146, 0.217, 0.378], [9.686, 9.316, 4.286], [2.379, 6.331, 1.937], [4.722, 0.725, 3.573], [2.566, 4.159, 9.704], [5.786, 3.855, 0.181], [3.065, 6.594, 7.355], [10.056, 3.754, 10.418], [3.366, 1.791, 6.46], [7.769, 2.222, 2.208], [0.706, 1.22, 4.876], [10.508, 1.302, 8.042], [1.975, 8.602, 4.519], [4.902, 8.096, 3.22], [10.521, 4.112, 3.036], [0.801, 4.166, 6.786], [7.746, 9.548, 8.853]]}}, "structure_relaxed_by_dft": {"cubic_cell_side_angstrom": 10.885, "positions_angstrom": {"O": [[5.584, 3.032, 9.161], [1.174, 0.37, 6.975], [7.576, 5.719, 4.979], [3.726, 0.132, 7.942], [6.609, 8.913, 7.302], [5.763, 10.046, 2.581], [4.085, 5.324, 8.604], [4.278, 2.817, 3.364], [3.08, 9.919, 10.258], [9.535, 3.298, 1.404], [6.568, 8.479, 10.201], [0.715, 10.202, 4.153], [9.998, 5.75, 10.174], [3.744, 0.699, 1.518], [2.327, 5.379, 5.891], [7.967, 3.974, 9.963], [0.653, 2.383, 3.294], [9.399, 6.021, 3.176], [1.525, 5.482, 8.406], [8.864, 9.806, 10.545], [3.032, 2.526, 8.565], [8.461, 8.145, 5.406], [1.411, 8.013, 7.913], [9.507, 8.944, 2.361], [4.856, 5.954, 6.147], [9.453, 0.353, 4.959], [4.582, 3.372, 6.068], [7.267, 2.998, 7.284], [3.89, 7.968, 1.354], [1.828, 2.811, 5.965], [8.962, 7.936, 8.589], [9.495, 1.743, 10.013], [5.302, 8.417, 5.181], [1.057, 0.214, 1.325], [5.89, 5.792, 10.75], [10.827, 4.734, 4.917], [2.872, 9.025, 6.173], [0.242, 3.241, 8.633], [1.176, 3.383, 0.246], [1.34, 8.16, 2.205], [8.278, 6.91, 1.014], [8.751, 0.512, 1.757], [0.473, 5.638, 1.678], [2.919, 5.84, 0.049], [2.426, 4.594, 2.979], [6.889, 4.12, 1.921], [6.854, 5.998, 7.782], [8.804, 3.211, 3.815], [2.8, 0.991, 4.65], [6.715, 1.499, 3.744], [3.867, 3.177, 0.252], [3.39, 9.673, 3.357], [3.119, 7.013, 3.842], [4.071, 8.207, 8.225], [10.259, 2.404, 6.32], [0.268, 8.087, 10.563], [6.872, 7.803, 2.907], [6.636, 1.952, 0.41], [5.254, 5.822, 3.323], [10.1, 5.816, 7.153], [5.063, 0.495, 5.702], [0.492, 10.795, 9.394], [8.622, 0.564, 7.911], [0.095, 7.808, 4.893], [6.305, 0.308, 9.195]], "Y": [[4.537, 7.387, 10.219], [2.492, 2.506, 1.994], [8.105, 1.98, 5.506], [7.796, 6.31, 9.806], [4.365, 1.09, 10.032], [7.468, 9.301, 1.365]], "Zr": [[4.799, 9.649, 6.753], [10.264, 7.305, 1.29], [7.357, 5.873, 2.829], [9.584, 6.34, 5.261], [7.458, 2.035, 9.12], [2.595, 9.832, 1.374], [3.907, 4.721, 4.432], [2.047, 9.864, 8.39], [5.646, 4.368, 7.515], [10.771, 7.073, 8.816], [6.653, 7.175, 6.11], [10.191, 0.196, 0.37], [9.695, 9.402, 4.293], [2.393, 6.352, 1.913], [4.745, 0.75, 3.578], [2.498, 4.1, 9.731], [5.79, 3.855, 0.238], [3.052, 6.572, 7.327], [10.094, 3.755, 10.443], [3.423, 1.731, 6.53], [7.821, 2.239, 2.227], [0.698, 1.235, 4.952], [10.554, 1.308, 8.088], [1.952, 8.609, 4.451], [4.912, 8.142, 3.195], [10.556, 4.137, 3.01], [0.675, 4.267, 6.758], [7.713, 9.6, 8.873]]}}, "run_times": ["melt and quench on the learned potential PET-MAD-S 1.6 (with VASP's single points, to correct its pressure), 6 runs (99 atoms): 3,879 to 8,011 s each on 4 vCPUs (AMD EPYC, Intel Xeon).", "r²SCAN+rVV10 relaxation in VASP, 6 runs (99 atoms): 312 to 1,012 s each on 16 vCPUs (AMD EPYC, Intel Xeon).", "r²SCAN response to a field in VASP, 4 runs (99 atoms): 750 to 2,543 s each on 16 vCPUs (AMD EPYC).", "r²SCAN+rVV10 force constants in VASP, 4 runs (99 atoms): 632 to 868 s each on 16 vCPUs (AMD EPYC).", "r²SCAN+rVV10 elastic constants in VASP, 6 runs (99 atoms): 657 to 1,642 s each on 16 vCPUs (AMD EPYC, Intel Xeon).", "HSE06 levels in VASP, 4 runs (99 atoms): 285 to 394 s each on 16 vCPUs (AMD EPYC, Intel Xeon).", "r²SCAN optical spectrum in VASP, 4 runs (99 atoms): 704 to 2,344 s each on 16 vCPUs (AMD EPYC, Intel Xeon)."]}